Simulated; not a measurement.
{"formula": "Ba4GaIr2O10", "space_group": "Cmc2_1", "property": "electric field gradients and quadrupole couplings", "method": {"name": "r²SCAN", "program": "dft", "known_error": "These runs use the DFT code's usual PAW data, as the ground state did."}, "notes": ["The gradients are for atoms at rest. Vzz is the tensor's principal value of largest size. A coupling is the size of eQVzz/h, for the isotope's tabulated quadrupole moment Q (Stone, IAEA, INDC(NDS)-0833, 2021). A site's number counts its element's sites in the structure's order.", "Spin–orbit coupling is left out, which can move the gradients at and beside Ir. In our tests it moved some heavy elements' by next to nothing, and Bi's in Bi₂Se₃ by over half.", "The gradients are those of the magnetic state, whose order, uneven filling of the orbitals or slight distortion can give a site a gradient or an asymmetry that the structure's symmetry forbids. Where it makes a site's atoms differ, the largest is given. An NQR line leaves out the hyperfine field of that order, which would split it.", "The gradient at Ir depends on how its open d shell is filled, which spin–orbit coupling, left out here, can change. In our tests on four salts of Fe with nearly degenerate d orbitals, the splittings were mostly 1.6 to 3 times too large.", "The remaining notes are on the crystal's structure and ground state.", "r²SCAN can choose the wrong magnetic order, or give one to a crystal that really has none."], "caution": "Some of these results are doubtful; see the notes after them.", "values": {"sites": {"Ba1": {"Vzz_1e21_V_per_m2": 7.04, "asymmetry": 0.45, "isotope": "137Ba", "quadrupole_coupling_size_MHz": 40.2, "highest_NQR_line_MHz": 20.7}, "Ba2": {"Vzz_1e21_V_per_m2": 6.72, "asymmetry": 0.79, "isotope": "137Ba", "quadrupole_coupling_size_MHz": 38.4, "highest_NQR_line_MHz": 21.1}, "Ba3": {"Vzz_1e21_V_per_m2": 11.2, "asymmetry": 0.91, "isotope": "137Ba", "quadrupole_coupling_size_MHz": 64.1, "highest_NQR_line_MHz": 36.2}, "Ba4": {"Vzz_1e21_V_per_m2": 0.82, "asymmetry": 0.43, "isotope": "137Ba", "quadrupole_coupling_size_MHz": 4.67, "highest_NQR_line_MHz": 2.41}, "Ga": {"Vzz_1e21_V_per_m2": -4.5, "asymmetry": 0.25, "isotope": "69Ga", "quadrupole_coupling_size_MHz": 18.6, "highest_NQR_line_MHz": 9.4}, "Ir1": {"Vzz_1e21_V_per_m2": 34.8, "asymmetry": 0.64, "Vzz_axis": "at 77° to its shortest bond (to O)", "isotope": "191Ir", "quadrupole_coupling_size_MHz": 687, "highest_NQR_line_MHz": 366}, "Ir2": {"Vzz_1e21_V_per_m2": 32.0, "asymmetry": 0.68, "Vzz_axis": "at 58° to its shortest bond (to O)", "isotope": "191Ir", "quadrupole_coupling_size_MHz": 632, "highest_NQR_line_MHz": 339}, "O1": {"Vzz_1e21_V_per_m2": 10.6, "asymmetry": 0.7, "isotope": "17O", "quadrupole_coupling_size_MHz": 6.56, "highest_NQR_line_MHz": 1.82}, "O2": {"Vzz_1e21_V_per_m2": 9.97, "asymmetry": 0.63, "isotope": "17O", "quadrupole_coupling_size_MHz": 6.17, "highest_NQR_line_MHz": 1.74}, "O3": {"Vzz_1e21_V_per_m2": -10.9, "asymmetry": 0.18, "isotope": "17O", "quadrupole_coupling_size_MHz": 6.72, "highest_NQR_line_MHz": 2.0}, "O4": {"Vzz_1e21_V_per_m2": 5.51, "asymmetry": 0.17, "isotope": "17O", "quadrupole_coupling_size_MHz": 3.41, "highest_NQR_line_MHz": 1.02}, "O5": {"Vzz_1e21_V_per_m2": -8.82, "asymmetry": 0.97, "isotope": "17O", "quadrupole_coupling_size_MHz": 5.46, "highest_NQR_line_MHz": 1.45}, "O6": {"Vzz_1e21_V_per_m2": -8.45, "asymmetry": 0.12, "isotope": "17O", "quadrupole_coupling_size_MHz": 5.23, "highest_NQR_line_MHz": 1.56}, "O7": {"Vzz_1e21_V_per_m2": 11.3, "asymmetry": 0.33, "isotope": "17O", "quadrupole_coupling_size_MHz": 6.99, "highest_NQR_line_MHz": 2.06}}}, "structure": {"cell": {"a": 5.746, "b": 13.438, "c": 13.054}, "sites": [["Ba", "4a", 0, 0.0061, 0], ["Ba", "4a", 0, 0.2126, 0.2379], ["Ba", "4a", 0, 0.2861, 0.521], ["Ba", "4a", 0, 0.4874, 0.7639], ["Ga", "4a", 0, 0.3904, 0.0348], ["Ir", "4a", 0, 0.1301, 0.7342], ["Ir", "4a", 0, 0.2447, 0.8844], ["O", "4a", 0, 0.0145, 0.2239], ["O", "4a", 0, 0.2064, 0.03], ["O", "4a", 0, 0.2863, 0.733], ["O", "4a", 0, 0.4739, 0.5468], ["O", "8b", 0.221, 0.354, 0.92], ["O", "8b", 0.2287, 0.1333, 0.8498], ["O", "8b", 0.2471, 0.1378, 0.6315]], "relaxed_in": "r²SCAN", "starting_structure": "a guess, made by putting other elements into another crystal's structure, and relaxing or resizing it with learned potentials"}, "ground_state": {"method": "r²SCAN", "program": "dft", "energy_above_hull_meV_per_atom": 13, "magnetic_order": "antiferromagnetic"}, "notes_on_the_results": {"notes": ["By Löwdin's projections in the DFT code, Ir1's d orbitals hold 6.89 electrons, and dxy + dx²−y² − (dxz + dyz)/2 − dz² is +0.44, with z along the axis of Vzz; Ir2's d orbitals hold 7.04 electrons, and dxy + dx²−y² − (dxz + dyz)/2 − dz² is +0.51, with z along the axis of Vzz. These counts move charge from anions to cations, so they compare only between sites with like neighbours, and to about 0.03 electron. A positive imbalance makes Vzz more positive, but uneven p orbitals, which aren't counted, often outweigh it.", "The gradient at Ir1 and Ir2 is less sure than the known error says.", "Where the asymmetry is near 1, Vzz's sign and axis say little.", "The remaining notes are on the crystal's structure and ground state.", "In r²SCAN, a gap as narrow as this crystal's is often half the real one, or less.", "We don't give the band gap with spin–orbit coupling, which is in doubt."]}, "run_times": {"this_property": ["r²SCAN single point with electric field gradients (68 atoms, 96 k-points, spin-polarised): 9.6 min on 16 vCPUs (Intel Xeon).", "r²SCAN single point (68 atoms, 96 k-points, spin-polarised): 16 min on 16 vCPUs (AMD EPYC).", "Together these used 6.8 vCPU-hours."]}}